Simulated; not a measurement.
{"formula": "CaSnO3", "space_group": "Pnma", "property": "surface energy and band edges", "of": {"face": "(1 0 0)", "termination": "2 O, with Ca at 0.84 Å beneath it as cut"}, "method": {"name": "r²SCAN on a slab, with HSE06 for the band edges that are marked so", "program": "dft", "known_error": "In our tests on ten faces, ionisation energies were on average 0.4 eV off in HSE06 and 0.8 in r²SCAN, and up to 1.1 and 1.7 too low (MgO), and seven faces' affinities 0.3 and 0.4 eV off on average, and up to 0.9 and 1.2; the surface energy is untested."}, "notes": ["The band edges are the crystal's own, and leave out the face's states in the gap.", "The cut breaks 13.8 Ca–O (2.41 to 2.62 Å) and 9.2 Sn–O (2.06 Å) bonds per nm², for the two new faces together.", "The slab is bare and stoichiometric. A learned potential (PET-OMat) chose its cut and starting positions, from which r²SCAN relaxed it, with its middle held. A reconstruction may have been missed.", "The values leave out spin–orbit coupling.", "The remaining notes are on the crystal's structure and ground state.", "The gap in r²SCAN is typically 20 to 30% too narrow, by our tests."], "structure": {"cell": {"a": 5.684, "b": 7.894, "c": 5.513}, "sites": [["Ca", "4c", 0.0533, 0.25, 0.4859], ["Sn", "4a", 0, 0, 0], ["O", "4c", 0.4615, 0.25, 0.6034], ["O", "8d", 0.2012, 0.5542, 0.6978]], "relaxed_in": "r²SCAN", "starting_structure": "a measured one from the Crystallography Open Database", "slab": {"atoms": 60, "thickness_A": 17.1, "surface_cell": {"a": 5.51, "b": 7.89, "gamma": 90.0}}}, "values": {"surface_energy_J_per_m2": 1.51, "ionisation_energy_eV": 7.27, "electron_affinity_eV": 4.02, "ionisation_energy_hse06_eV": 8.01, "electron_affinity_hse06_eV": 3.82, "gap_at_face_eV": 2.23, "filled_surface_states_above_valence_top_eV": 0.75, "empty_surface_states_below_conduction_bottom_eV": 0.27, "tensile_surface_stress_averaged_over_directions_N_per_m": 0.5, "outer_atoms_move_out_from_slab_middle_A": {"O": -0.19}}, "measured": ["Measured on CaSnO3 (Pnma): ionisation energy 8.207 eV (film, 17 nm, in situ UPS).", "Measured on CaSnO3 (Pnma): ionisation energy 8.305 eV (film, 12 nm, in situ UPS)."], "ground_state": {"method": "r²SCAN", "program": "dft", "energy_above_hull_meV_per_atom": 0, "magnetic_order": "none"}, "run_times": {"this_property": ["The learned potential PET-OMat, first guess at the structure, which DFT may not use (20 atoms): 11 s on 4 vCPUs (AMD EPYC).", "The learned potential PET-OMat, screening and relaxations of candidate slabs, 3 runs (at most 128 atoms): from 95 s (1 face) to 5.3 min (13 faces) on 16 vCPUs, summing to 8.8 min.", "r²SCAN single point, 5 runs (cell with vacuum): from 26 s (40 atoms, 16 k-points) to 2.3 min (60 atoms, 16 k-points) on 16 vCPUs, summing to 4.7 min.", "r²SCAN single point, 8 runs: from 8 s (20 atoms, 4×4×4 k-mesh) to 1.8 min (40 atoms, 12 k-points, cell with vacuum) on 4 vCPUs (AMD EPYC), summing to 7.4 min.", "r²SCAN relaxation in a fixed cell, 6 runs (9 k-points, cell with vacuum): from 41 s (40 atoms, 4 steps) to 3.7 min (60 atoms, 7 steps) on 16 vCPUs, summing to 10 min.", "r²SCAN single point with band energies, 3 runs (60 atoms, cell with vacuum): from 2.1 min (12 k-points, bands at 22 k-points) to 2.9 min (16 k-points, bands at 28 k-points) on 16 vCPUs (AMD EPYC), summing to 7.8 min.", "r²SCAN single point with band energies, 2 runs (20 atoms, bands at 1 k-point): 5 s (24 k-points) and 6 s (36 k-points) on 4 vCPUs (AMD EPYC).", "HSE06 single point with band energies (20 atoms, 24 k-points, bands at 3 k-points): 62 s on 16 vCPUs (AMD EPYC).", "HSE06 single point, 3 runs (40 atoms, cell with vacuum): from 5.8 min (9 k-points) to 5.9 min (6 k-points) on 16 vCPUs, summing to 18 min.", "Together these used 14 vCPU-hours.", "These runs were for 3 cuts of its faces together."]}}